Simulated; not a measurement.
{"formula": "C11H10N2O5", "space_group": "P-1", "property": "refractive index and optical absorption", "method": {"name": "r²SCAN+rVV10 by independent particles, moved to HSE06's gap, without excitons, local fields, phonons or spin–orbit coupling", "program": "dft", "known_error": "In our tests on three crystals of molecules or rare-gas atoms the refractive index was 6 to 9% too high, partly because their relaxed cells are denser than the measured ones."}, "notes": ["Local fields, which are strong in a molecule or a molecular ion, would lower the index most along its bonds, and can halve the birefringence, though they hardly changed a carbonate's.", "The onsets rest on HSE06's gap, which is too narrow in such crystals, and leave out excitons, which lower a real edge and so take back much of that error, or reverse it. In our two tests, that gap lay 0.3 and 0.4 eV above the measured edge of absorption.", "Coordinates of k are in the reciprocal axes of the conventional cell.", "The remaining notes are on the crystal's structure and ground state.", "In a crystal of molecules, the gap in r²SCAN+rVV10 was typically 35 to 45% narrower than by G₀W₀ in our tests."], "values": {"refractive_index_at_long_wavelengths": 1.75, "electronic_permittivity": 3.06, "refractive_index_at_589_nm": 1.8, "refractive_index_at_589_nm_by_polarisation": {"at 28° from b": 1.58, "nearly perpendicular to the bc plane": 1.88, "at 25° from c": 1.91}, "birefringence_at_long_wavelengths": 0.286, "birefringence_at_589_nm": 0.334, "abbe_number": 20, "onset_of_direct_absorption_at_1_per_μm_eV": 3.63, "onset_above_band_gap_eV": 0.07, "onset_of_direct_absorption_at_10_per_μm_eV": 4.24, "direct_absorption_at_589_nm_per_μm": 0, "efficiency_of_an_ideal_solar_cell_0.5_μm_thick_by_direct_absorption_percent": 0.7}, "structure": {"cell": {"a": 7.165, "b": 7.386, "c": 10.657, "alpha": 88.35, "beta": 73.03, "gamma": 74.08}, "sites": [["C", "2i", 0.01, 0.133, 0.3374], ["C", "2i", 0.0078, 0.3521, 0.6501], ["C", "2i", 0.0726, 0.2032, 0.4322], ["C", "2i", 0.0724, 0.5211, 0.1346], ["C", "2i", 0.0707, 0.7036, 0.4532], ["C", "2i", 0.1966, 0.8429, 0.6402], ["C", "2i", 0.2782, 0.6746, 0.4349], ["C", "2i", 0.3424, 0.7462, 0.5288], ["C", "2i", 0.354, 0.2075, 0.0335], ["C", "2i", 0.3657, 0.4459, 0.9226], ["C", "2i", 0.4984, 0.2419, 0.9012], ["H", "2i", 0.0099, 0.6533, 0.0937], ["H", "2i", 0.0441, 0.5518, 0.8268], ["H", "2i", 0.118, 0.0565, 0.2492], ["H", "2i", 0.2326, 0.1828, 0.4195], ["H", "2i", 0.2636, 0.1132, 0.0256], ["H", "2i", 0.3891, 0.5978, 0.3472], ["H", "2i", 0.3463, 0.7733, 0.0982], ["H", "2i", 0.4233, 0.1733, 0.1128], ["H", "2i", 0.502, 0.7299, 0.5141], ["H", "2i", 0.4953, 0.1671, 0.8156], ["O", "2i", 0.1412, 0.5662, 0.2427], ["O", "2i", 0.1318, 0.006, 0.8371], ["O", "2i", 0.1871, 0.3215, 0.6401], ["O", "2i", 0.3589, 0.5899, 0.8644], ["O", "2i", 0.4411, 0.9228, 0.7096], ["N", "2i", 0.2411, 0.4078, 0.0389], ["N", "2i", 0.2612, 0.9292, 0.7362]], "relaxed_in": "r²SCAN+rVV10", "starting_structure": "a measured one from the Crystallography Open Database"}, "ground_state": {"method": "r²SCAN+rVV10", "program": "dft", "energy_above_hull_meV_per_atom": 362, "magnetic_order": "none"}, "notes_on_the_results": {"notes": ["Every transition is moved up by 1.04 eV, which makes the least direct gap 3.61 eV, as in HSE06. The band gap in HSE06 is 3.55 eV, and without phonons nothing is absorbed between the two.", "The transition across r²SCAN+rVV10's least direct gap, at a point near k = (0.15, −0.22, 0.11), is weak: its Kane energy 2|p|²/m is 0.03 eV, as a mean over polarisations. That is summed over the 2 transitions within about 0.03 eV of the lowest. The first transition at that point whose mean Kane energy is 1 eV or more lies 2.93 eV higher.", "Some polarisation reaches 1 per μm at 3.61 eV, and each has done so by 4.09 eV. But they don't all reach it at once until 4.41 eV.", "Up to 11 eV, the mean ε₂, smoothed by 0.1 eV, has 5 peaks, of which the lowest in energy and the most prominent are 2.9 at 4.4 eV, 1.8 at 5.5 eV, 4.4 at 6.6 eV and 1.7 at 9.7 eV.", "The remaining notes are on the crystal's structure and ground state.", "Its volume ends 6% smaller than in the measured structure from which it began. The calculation leaves out thermal and zero-point expansion."]}, "run_times": {"this_property": ["HSE06 single point with band energies (56 atoms, 18 k-points, bands at 8 k-points): 56 s on 32 vCPUs (Intel Xeon).", "r²SCAN+rVV10 single point with independent-particle optics (56 atoms, 40 k-points, 224 bands, k·p interpolation between the k-points): 33 s on 16 vCPUs (Intel Xeon).", "r²SCAN+rVV10 single point with independent-particle optics (56 atoms, 40 k-points, 1 k-point for the optics, 77 empty bands): 40 s on 16 vCPUs (Intel Xeon).", "Together these used 49 vCPU-minutes."]}}